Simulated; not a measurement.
{"formula": "FeCO3", "space_group": "R-3c", "property": "the elastic constants, and the bulk, shear and Young's moduli", "method": {"name": "small strains, starting from the crystal as relaxed in r²SCAN+D4", "program": "our DFT code", "run_in": "r²SCAN+D4", "as_run": ["Our DFT code strained the relaxed crystal, in r²SCAN+D4."], "by_quantity": ["bulk modulus: r²SCAN+D4, Hill's mean"], "in_general": "The cell is strained slightly along each independent direction, its atoms are relaxed, and the elastic constants are read from the stresses, in the ground state's own method and magnetic order. The moduli are Hill's means for a dense polycrystal at 0 K. They say how a perfect crystal gives at first, and nothing of when it yields or breaks. Our DFT code, VASP or ABINIT gives the forces and stresses, and our own scripts fit the constants to them. Outside our DFT code they also relax the atoms, and they correct VASP's stress for its cutoff."}, "notes": ["Our DFT code strained the relaxed crystal, in r²SCAN+D4."], "structure": {"cell": {"a": 4.669, "c": 15.184}, "sites": [["Fe", "6b", 0, 0, 0], ["C", "6a", 0, 0, 0.25], ["O", "18e", 0.2753, 0, 0.25]], "relaxed_in": "r²SCAN+D4", "starting_structure": "a measured one from the Crystallography Open Database"}, "values": {"bulk_modulus_in_GPa": 128, "shear_modulus_in_GPa": 48, "Young's_modulus_in_GPa": 127}, "notes_on_the_results": {"notes": ["Elastic constants in GPa (atoms relaxed under strains of about 1%, x along a and y in the plane of a and b, averaged over magnetic domains): C₁₁ = 233, C₁₂ = 123, C₁₃ = 85.2, C₃₃ = 149, C₄₄ = 42.5, C₁₄ = 11.2.", "A polycrystal, by Hill's mean: bulk modulus 128 GPa, shear modulus 47.7 GPa, Young's modulus 127 GPa, Poisson's ratio 0.33.", "A scan of these strained cells with the program dftd4 found no sharp step in D4."]}, "run_times": {"this_calculation": ["Our DFT code, r²SCAN+D4 relaxation in a fixed cell for the elastic constants, with its SCF unconverged, 8 runs (20 atoms, 96 k-points, spin-polarised): 48 to 96 s each on 16 vCPUs (AMD EPYC), summing to 8.2 min.", "Our DFT code, r²SCAN+D4 relaxation in a fixed cell for the elastic constants, 9 runs (20 atoms, 96 k-points, spin-polarised): from 1.9 min (6 steps) to 18 min (19 steps) on 16 vCPUs, summing to 84 min.", "dftd4, D4 dispersion coefficients under strain (20 atoms): 1 s on 4 vCPUs (Intel Xeon).", "Together these used 25 vCPU-hours."]}}